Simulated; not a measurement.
{"formula": "V2NiSi2", "space_group": "C2/m", "property": "relaxed structure and formation energy", "method": {"name": "r²SCAN", "program": "dft", "known_error": "On magnetic metals in our tests, it missed measured formation enthalpies by 0.08 eV per atom and volumes by 2% on average. Its competing phases and elements may have used any of our builds. Put on one zero, their energies agreed within 0.13 meV per atom in nine of ten, but about one magnetic run in fifty ended in another state."}, "notes": ["A learned potential took the relaxation's first steps, and DFT finished it. No distortion of lower symmetry was looked for, except any that an order of spins or orbitals brings, so the crystal may be unstable against one.", "The hull is built from a list of measured and predicted phases of these elements, in the same method. Most of those were relaxed by a learned potential and then loosely by DFT, which in a few left the potential's cell as it was.", "In our tests the cohesive energies of 22 transition metals missed by 0.4 eV per atom on average, and a compound carries its elements' errors in proportion.", "The states at the Fermi level are averaged over about 0.1 eV.", "A label such as V1 counts that element's sites, in the structure's order.", "The formation energy is relative to bcc V, ferromagnetic fcc Ni and diamond Si.", "Our list of phases has no other structure of this formula, so none was compared."], "caution": "Some of these results are doubtful; see the notes after them.", "values": {"formation_energy_eV_per_atom": -0.506, "energy_above_hull_meV_per_atom": 86, "cohesive_energy_eV_per_atom": 5.17, "band_gap_eV": 0.0, "states_at_fermi_level_per_eV_per_atom": 0.28, "unenhanced_sommerfeld_coefficient_mJ_per_K2_per_mol_of_atoms": 0.67, "density_g_per_cm3": 5.64, "volume_Å3_per_atom": 12.75, "magnetic_order": "antiferromagnetic", "kind_of_order_is_decided_in_this_method": true, "net_moment_μB_per_formula_unit": 0.0, "dimensions_of_bonding": 3, "is_polar": false, "nearest_neighbours_Å": {"Ni–Si": 2.16, "V–Si": 2.47}, "neighbours": {"V1": "6 Si (2 at 2.47, 2 at 2.53 and 2 at 2.65 Å), 4 Ni (2 at 2.68, 1 at 2.69 and 1 at 2.92 Å) and 5 V at 2.98 to 3.32 Å [1 more Si at 3.18 Å]", "V2": "6 Si (2 at 2.52, 2 at 2.56 and 2 at 2.76 Å), 2 Ni at 2.79 Å and 7 V at 3.03 to 3.32 Å", "Ni": "4 Si (2 at 2.16, 1 at 2.21 and 1 at 2.25 Å), 6 V at 2.68 to 2.92 Å and 2 Ni at 2.88 Å", "Si1": "3 Ni (2 at 2.16 and 1 at 2.25 Å), 1 Si at 2.31 Å and 5 V (2 at 2.53, 1 at 2.56 and 2 at 2.65 Å)", "Si2": "1 Ni at 2.21 Å, 1 Si at 2.34 Å and 7 V at 2.47 to 2.76 Å"}, "lowest_mixture_of_other_formulas": [{"formula": "VNiSi", "space_group": "Pnma", "share_of_atoms": 0.6, "formation_energy_eV_per_atom": -0.617, "structure_is_from": "the Materials Project"}, {"formula": "V5Si3", "space_group": "I4/mcm", "share_of_atoms": 0.229, "formation_energy_eV_per_atom": -0.622, "structure_is_from": "the Materials Project"}, {"formula": "VSi2", "space_group": "P6_222", "share_of_atoms": 0.171, "formation_energy_eV_per_atom": -0.464, "structure_is_from": "the Materials Project"}], "energy_above_that_mixture_meV_per_atom": 86}, "structure": {"cell": {"a": 9.338, "b": 3.555, "c": 8.701, "beta": 117.98}, "sites": [["V", "4i", 0.0168, 0, 0.1787], ["V", "4i", 0.1903, 0, 0.5989], ["Ni", "4i", 0.2888, 0, 0.1445], ["Si", "4i", 0.3597, 0, 0.9305], ["Si", "4i", 0.4728, 0, 0.6183]], "relaxed_in": "r²SCAN", "before_relaxation": {"source": "a calculated one from the Alexandria database", "space_group": "C2/m", "cell": {"a": 9.294, "b": 3.592, "c": 8.685, "beta": 117.9}, "sites": [["V", "4i", 0.0169, 0, 0.1776], ["V", "4i", 0.1894, 0, 0.5997], ["Ni", "4i", 0.2923, 0, 0.152], ["Si", "4i", 0.3576, 0, 0.9306], ["Si", "4i", 0.4656, 0, 0.6138]]}}, "notes_on_the_results": {"notes": ["Only some starts reach its moments, and DFT often gives such a metal moments that the real one lacks, so this one's may not be real.", "It has no gap, as the valence and conduction bands overlap, by at least 0.28 eV."]}, "run_times": {"relaxation_and_ground_state": ["The learned potential PET-OMat, first guess at the structure, which DFT may not use (10 atoms): 10 s on 4 vCPUs (AMD EPYC).", "r²SCAN single point, 7 runs (10 atoms): from 12 s (288 k-points, light settings) to 23 s (100 k-points, spin-polarised) on 4 vCPUs (Intel Xeon), summing to 1.9 min.", "r²SCAN single point, 31 runs: from 7 s (10 atoms, 288 k-points, spin-polarised, light settings) to 95 s (20 atoms, 450 k-points, spin-polarised) on 16 vCPUs, summing to 14 min.", "r²SCAN relaxation, 3 runs: from 8 s (10 atoms, 300 k-points, 7 steps) to 32 s (20 atoms, 180 k-points, spin-polarised, 9 steps) on 16 vCPUs, summing to 55 s.", "r²SCAN single point with band energies, 2 runs (20 atoms, 450 k-points, spin-polarised): 59 s (bands at 20 k-points) and 2.2 min (bands at 264 k-points) on 16 vCPUs (Intel Xeon).", "Together these used 5.0 vCPU-hours."]}}